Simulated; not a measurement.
{"formula": "CrFeIr2", "space_group": "Pmm2", "property": "relaxed structure and formation energy", "method": {"name": "r²SCAN", "program": "dft", "known_error": "On magnetic metals in our tests, it missed measured formation enthalpies by 0.08 eV per atom and volumes by 2% on average. Its competing phases and elements may have used any of our builds. Put on one zero, their energies agreed within 0.13 meV per atom in nine of ten, but about one magnetic run in fifty ended in another state."}, "notes": ["A learned potential took the relaxation's first steps, and DFT finished it. No distortion of lower symmetry was looked for, except any that an order of spins or orbitals brings, so the crystal may be unstable against one.", "The values with spin–orbit coupling rest on a further run, with no atom moved and the spins started along c. All the others leave it out.", "The hull is built from a list of measured and predicted phases of these elements, in the same method. Most of those were relaxed by a learned potential and then loosely by DFT, which in a few left the potential's cell as it was.", "In our tests the cohesive energies of 22 transition metals missed by 0.4 eV per atom on average, and a compound carries its elements' errors in proportion.", "The states at the Fermi level are averaged over about 0.1 eV.", "A label such as Ir1 counts that element's sites, in the structure's order.", "The formation energy is relative to antiferromagnetic bcc Cr, ferromagnetic bcc Fe and fcc Ir.", "Our list of phases has no other structure of this formula, so none was compared.", "r²SCAN puts the magnetic metals Cr, Fe and Co too low in energy beside many of their compounds, so one that has been made can seem unstable, most of all where that element is among its competing phases. In our tests, the formation energies of CoSb, Co₂P, Zr₂Co, HfCo₂, FeGe, FeSi and Cr₃Si lay about 0.1 to 0.2 eV per atom above measured ones, but those of Pt's alloys with Cr or Fe (CrPt₃, FePt, FePt₃ and Fe₃Pt) lay about as far below.", "r²SCAN can give a metal moments that are too large, or that the real one lacks, and can choose the wrong order."], "structure": {"cell": {"a": 2.739, "b": 4.283, "c": 4.544}, "sites": [["Cr", "1a", 0, 0, 0], ["Fe", "1b", 0, 0.5, 0.3516], ["Ir", "1c", 0.5, 0, 0.4986], ["Ir", "1d", 0.5, 0.5, 0.8551]], "relaxed_in": "r²SCAN", "before_relaxation": {"source": "a calculated one from the Open Quantum Materials Database", "space_group": "Pmm2", "cell": {"a": 2.689, "b": 4.177, "c": 4.583}, "sites": [["Cr", "1a", 0, 0, 0], ["Fe", "1b", 0, 0.5, 0.3166], ["Ir", "1c", 0.5, 0, 0.4712], ["Ir", "1d", 0.5, 0.5, 0.8323]]}}, "values": {"formation_energy_eV_per_atom": -0.19, "energy_above_hull_meV_per_atom": 35, "cohesive_energy_eV_per_atom": 5.79, "band_gap_eV": 0.0, "states_at_fermi_level_per_eV_per_atom": 0.84, "unenhanced_sommerfeld_coefficient_mJ_per_K2_per_mol_of_atoms": 1.98, "density_g_per_cm3": 15.34, "volume_Å3_per_atom": 13.32, "magnetic_order": "antiferromagnetic", "kind_of_order_is_decided_in_this_method": true, "net_moment_μB_per_formula_unit": 0.0, "formation_energy_with_spin_orbit_eV_per_atom": -0.192, "band_gap_with_spin_orbit_eV": 0.0, "states_at_fermi_level_with_spin_orbit_per_eV_per_atom": 0.79, "dimensions_of_bonding": 3, "is_polar": true, "nearest_neighbours_Å": {"Cr–Ir": 2.63, "Fe–Ir": 2.63}, "neighbours": {"Cr": "8 Ir (4 at 2.63, 2 at 2.65 and 2 at 2.66 Å), 2 Fe at 2.67 Å and 2 Cr at 2.74 Å [anticuboctahedron]", "Fe": "8 Ir (4 at 2.63, 2 at 2.64 and 2 at 2.67 Å), 2 Cr at 2.67 Å and 2 Fe at 2.74 Å [anticuboctahedron]", "Ir1": "4 Fe at 2.63 Å, 4 Cr (2 at 2.65 and 2 at 2.66 Å) and 4 Ir (2 at 2.68 and 2 at 2.74 Å) [anticuboctahedron]", "Ir2": "4 Cr at 2.63 Å, 4 Fe (2 at 2.64 and 2 at 2.67 Å) and 4 Ir (2 at 2.68 and 2 at 2.74 Å) [anticuboctahedron]"}, "lowest_mixture_of_other_formulas": [{"formula": "CrIr", "space_group": "Pmma", "share_of_atoms": 0.5, "formation_energy_eV_per_atom": -0.249, "structure_is_by_analogy": true}, {"formula": "FeIr", "space_group": "Pm-3m", "share_of_atoms": 0.5, "formation_energy_eV_per_atom": -0.2, "structure_is_by_analogy": true}], "energy_above_that_mixture_meV_per_atom": 35}, "run_times": {"relaxation_and_ground_state": ["The learned potential PET-OMat, first guess at the structure, which DFT may not use (4 atoms): 8 s on 4 vCPUs (AMD EPYC).", "r²SCAN single point (4 atoms, 168 k-points, spin-polarised): 75 s on 4 vCPUs (AMD EPYC).", "r²SCAN relaxation, 2 runs (4 atoms, 672 k-points, 7 steps): 26 s and 41 s (spin-polarised) on 4 vCPUs (AMD EPYC).", "r²SCAN relaxation, 3 runs (spin-polarised): from 21 s (8 atoms, 360 k-points, 7 steps) to 44 s (4 atoms, 3,740 k-points, 6 steps) on 16 vCPUs (AMD EPYC), summing to 89 s.", "r²SCAN single point, 17 runs (light settings): from 10 s (4 atoms, 600 k-points) to 41 s (8 atoms, 7×7×7 k-mesh, spin-polarised) on 4 vCPUs (AMD EPYC), summing to 6.3 min.", "r²SCAN single point (8 atoms, 864 k-points, spin-polarised): 14 s on 16 vCPUs (AMD EPYC).", "r²SCAN single point with band energies (8 atoms, 864 k-points, bands at 315 k-points, spin-polarised): 33 s on 16 vCPUs (AMD EPYC).", "r²SCAN single point with density of states (8 atoms, 216 k-points, 1,728-point k-mesh for the density of states, spin-polarised): 20 s on 16 vCPUs (Intel Xeon).", "r²SCAN+SOC single point with density of states (8 atoms, 216 k-points, 1,728-point k-mesh for the density of states): 45 s on 16 vCPUs (AMD EPYC).", "Together these used 89 vCPU-minutes."]}}